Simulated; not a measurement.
{"formula": "Tl2PaI4Br2", "space_group": "C2/m", "property": "Bader charges", "method": {"name": "r²SCAN+rVV10, with Bader's analysis of the density", "program": "our DFT code", "known_error": "In our tests on over 100 crystals, our DFT code's and VASP's mean charges of an element differed by 0.01 e in the median, and by about 0.3 e at most, in perchlorates, where our DFT code's match a calculation with all the electrons."}, "notes": ["A Bader charge is not an oxidation state: in a salt it's usually smaller, and in an alloy it also counts how the atoms share the space.", "Our own script averages the atoms' charges, and gives any maximum of the density on a bond between two like atoms of a non-metal or metalloid to those atoms.", "The values leave out spin–orbit coupling.", "The remaining notes are on the crystal's structure and ground state.", "Few compounds of Pa have been made, so a missing competing phase is likelier than usual.", "A partly filled 5f shell has several states in r²SCAN, and a calculation can end in one that is up to 0.1 eV per atom above the lowest, with another gap and another ranking of the magnetic orders.", "r²SCAN puts the filled 5f levels of protactinium too high and the empty ones too low, so the real gap may be much wider than r²SCAN's, as it was by 1.5 to 2 eV in our tests of three dioxides.", "With spin–orbit coupling a gap in r²SCAN+rVV10 is usually too narrow, so it needn't be nearer the real one than the gap without.", "r²SCAN+rVV10 can choose the wrong magnetic order, or give one to a crystal that really has none."], "caution": "The crystal's structure or ground state is in some doubt; see the notes after the results.", "structure": {"cell": {"a": 13.355, "b": 8.182, "c": 8.182, "beta": 126.67}, "sites": [["Tl", "4i", 0.2402, 0, 0.734], ["Pa", "2a", 0, 0, 0], ["I", "8j", 0.0507, 0.2578, 0.3074], ["Br", "4i", 0.2498, 0, 0.1575]], "relaxed_in": "r²SCAN+rVV10", "starting_structure": "a calculated one from the Alexandria database"}, "values": {"mean_charges_e": {"Tl": 0.69, "Pa": 2.16, "I": -0.57, "Br": -0.64}, "mean_basin_volumes_Å3": {"Tl": 35.3, "Pa": 21.5, "I": 47.0, "Br": 39.1}}, "ground_state": {"method": "r²SCAN+rVV10", "program": "our DFT code", "energy_above_hull_meV_per_atom": 24, "magnetic_order": "ferromagnetic", "kind_of_order_is_decided_in_this_method": false}, "notes_on_the_results": {"notes": ["The remaining notes are on the crystal's structure and ground state.", "The ground state's moments on protactinium are the spins alone, without the orbital moments that spin–orbit coupling brings. The real moments on protactinium, and their order, may be quite different, or they may vanish.", "The magnetic order is undecided, since the lowest states are too close to rank with confidence. The spins lie 7.8 Å or more apart and hardly couple, so they would be paramagnetic at all but the lowest temperatures.", "The gap depends on the order: in r²SCAN+rVV10 and on the same k-points, another state, with opposed spins and no net moment, has a gap that is 0.08 eV wider."]}, "run_times": {"this_property": ["Our DFT code, r²SCAN+rVV10 single point with Bader charges (9 atoms, 128 k-points, spin-polarised): 47 s on 16 vCPUs (Intel Xeon)."]}}